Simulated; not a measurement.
{"formula": "TaRh2Pt", "space_group": "P4/mmm", "property": "orbital make-up of the electronic states", "method": {"name": "r²SCAN, with Löwdin's projections of the states", "program": "our DFT code", "known_error": "In our tests on 61 crystals, our DFT code and VASP agreed within 0.05 eV on a centre and 1 point on a share nine times in ten, but another choice of orbitals often changes a share by 10 to 60% of itself, and typically moves a centre by 0.1 eV, or by 0.3 for an early metal's d and 0.7 for a metal's p."}, "notes": ["Our DFT code projects the states on free atoms' orbitals, made orthogonal by Löwdin's method, and our own script averages over energy, so counts and shares are approximate.", "A shell's centre is the mean energy of the middle 80% of its filled states, over all its element's atoms, and its marks are the means around their 10% and 90% points. Its count includes its share of the bonds, so a formally empty shell has one too.", "Energies are from the Fermi level, and states are counted down to −12 eV, or −17 for Ta 5d. A shell may have gaps between its marks, so its centre is a mean and needn't be a level. Weight in a distant band can pull a mark far out, and the centre too.", "Densities of states are of both spins, and are converged to about 5%, except beside narrow peaks and in dips. Those at the Fermi level are averaged over about 0.1 eV, so beside a steep edge they take in its tail.", "The rest of the states lies in shells that aren't named, such as most elements' outer s, or in no orbital, as between the atoms. Most metals' empty p shells aren't projected on, so their neighbours' counts and shares take in part of that weight.", "These states are calculated without spin–orbit coupling, which would split Pt 5d and Ta 5d."], "values": {"filled_shells": {"Ta 5d": {"electrons_per_atom": 3.7, "centre_eV": -3.74, "lower_mark_eV": -6.2, "upper_mark_eV": -1.3}, "Rh 4d": {"electrons_per_atom": 8.2, "centre_eV": -3.12, "lower_mark_eV": -5.8, "upper_mark_eV": -1.0}, "Pt 5d": {"electrons_per_atom": 8.8, "centre_eV": -4.31, "lower_mark_eV": -6.1, "upper_mark_eV": -1.6}}, "states_at_the_fermi_level_per_eV_per_atom": 0.68, "mean_states_per_eV_per_atom_in_ranges_from_the_fermi_level": {"−1.5 to 0 eV": 0.75, "−0.3 to 0 eV": 0.59, "0 to 0.3 eV": 0.56, "0 to 1.5 eV": 0.72}, "shares_at_the_fermi_level_percent": {"Rh 4d": 68, "Pt 5d": 22, "Ta 5d": 6, "the rest": 4}, "states_at_the_fermi_level_per_eV_per_atom_of_its_element": {"Ta 5d": 0.16, "Rh 4d": 0.93, "Pt 5d": 0.6}}, "structure": {"cell": {"a": 3.927, "c": 3.832}, "sites": [["Ta", "1a", 0, 0, 0], ["Rh", "2e", 0, 0.5, 0.5], ["Pt", "1c", 0.5, 0.5, 0]], "relaxed_in": "r²SCAN", "starting_structure": "a calculated one from the Open Quantum Materials Database"}, "ground_state": {"method": "r²SCAN", "program": "our DFT code", "energy_above_hull_meV_per_atom": 0, "magnetic_order": "none"}, "notes_on_the_results": {"notes": ["Within 1.5 eV of the Fermi level the density of states, per eV and atom and averaged over about 0.1 eV, is highest (1.64) at +1.25 eV. Within 1.5 eV of the Fermi level it is lowest (0.15) at +0.65 eV."]}, "run_times": {"this_property": ["Our DFT code, r²SCAN single point with density of states (4 atoms, 9×9×9 k-mesh, 17×17×17 k-mesh for the density of states): 18 s on 4 vCPUs (AMD EPYC)."]}}